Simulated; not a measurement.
{"formula": "BaMgZnGa", "space_group": "R3m", "property": "magnetic ground state among collinear orders", "method": {"name": "r²SCAN", "program": "dft", "known_error": "On metals with no moment on V to Ni or in an f shell in our tests, it told rightly whether a magnet has a net moment or is an antiferromagnet in 4 of 7, gave moments to 7 of 18 that have no magnetic order, and made weak magnets' moments several times too large. Its competing phases and elements may have used any of our builds. Put on one zero, their energies agreed within 0.13 meV per atom in nine of ten, but about one magnetic run in fifty ended in another state."}, "notes": ["The moments are spins alone, and a site's is that within a sphere whose radius is about 0.4 of its atom's shortest bond.", "This is the lowest state found from two collinear starts."], "caution": "Some of these results are doubtful; see the notes after them.", "values": {"magnetic_order": "ferromagnetic", "kind_of_order_is_decided_in_this_method": false, "net_moment_μB_per_formula_unit": 0.51, "magnetisation_T": 0.054, "site_moments_μB": {"Ba": 0.08, "Zn": 0.05, "Ga": 0.05}, "spin_polarisation_at_fermi_level_percent": -12}, "structure": {"cell": {"a": 4.626, "c": 18.031}, "sites": [["Ba", "3a", 0, 0, 0], ["Mg", "3a", 0, 0, 0.4995], ["Zn", "3a", 0, 0, 0.1951], ["Ga", "3a", 0, 0, 0.7979]], "relaxed_in": "r²SCAN", "starting_structure": "a calculated one from the Alexandria database"}, "ground_state": {"method": "r²SCAN", "program": "dft", "energy_above_hull_meV_per_atom": 94}, "notes_on_the_results": {"notes": ["The polarisation is averaged over about 0.1 eV, and is negative since it favours the minority spin.", "The magnetic order is undecided, since no order with opposed spins was tried. The values are for parallel spins. DFT often gives a metal weak moments that the real one lacks, so this one's may not be real."]}}